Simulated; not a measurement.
{"formula": "SrIrSb", "space_group": "Pnma", "property": "Mössbauer parameters", "of": {"nucleus": "193Ir"}, "method": {"name": "r²SCAN", "program": "dft", "known_error": "These runs use's own PAW data, which differ from the ground state's."}, "notes": ["Spin–orbit coupling is left out, which can move the gradients at and beside Ir and Sb. In our tests it moved some heavy elements' by next to nothing, and Bi's in Bi₂Se₃ by over half."], "caution": "The crystal's structure or ground state is in some doubt; see the notes after the results.", "values": {"sites": {"Ir": {"isomer_shift_mm_per_s": -0.19, "quadrupole_splitting_mm_per_s": 2.6, "Vzz_1e21_V_per_m2": 16.8, "asymmetry": 0.19, "Vzz_axis": "at 78° to its shortest bond (to Sb)"}}}, "structure": {"cell": {"a": 7.712, "b": 4.683, "c": 7.784}, "sites": [["Sr", "4c", 0.0154, 0.25, 0.1851], ["Ir", "4c", 0.3114, 0.25, 0.9023], ["Sb", "4c", 0.1717, 0.25, 0.5835]], "relaxed_in": "r²SCAN", "starting_structure": "a calculated one from the Alexandria database"}, "ground_state": {"method": "r²SCAN", "program": "dft", "energy_above_hull_meV_per_atom": 122, "magnetic_order": "none"}, "notes_on_the_results": {"notes": ["The parameters are for atoms at rest. Velocities are for the γ ray of 73 keV. The splitting has the sign of eQVzz, for the ground level's tabulated quadrupole moment Q of +751 mb (Stone, IAEA, INDC(NDS)-0833, 2021).", "By Löwdin's projections in the DFT code, Ir's d orbitals hold 8.26 electrons, and dxy + dx²−y² − (dxz + dyz)/2 − dz² is +0.03, with z along the axis of Vzz. These counts move charge from anions to cations, so they compare only between sites with like neighbours, and to about 0.03 electron. A positive imbalance makes Vzz more positive, but uneven p orbitals, which aren't counted, often outweigh it.", "The isomer shift is against Ir metal, from the density at the nucleus by a straight line that is fitted to the measured shifts of 7 sites. So few sites make the known error itself unsure, and five of them are complex ions, which we calculated in salts of our own choice.", "The remaining notes are on the crystal's structure and ground state.", "Another structure of this formula, one built by analogy with a form of SrIrP, in space group P2_13, lies 31 meV per atom below the crystal."]}, "run_times": {"this_property": ["r²SCAN single point with electric field gradients (12 atoms, 648 k-points): 63 s on 4 vCPUs (Intel Xeon).", "r²SCAN single point with electric field gradients on a coarser k-mesh as a check (12 atoms, 320 k-points): 84 s on 4 vCPUs (Intel Xeon).", "r²SCAN single point (12 atoms, 320 k-points): 24 s on 16 vCPUs (Intel Xeon).", "Together these used 16 vCPU-minutes."]}}